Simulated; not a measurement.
{"formula": "PbAl2SiO6", "space_group": "C2/c", "property": "band gap", "method": {"name": "HSE06, without phonons or spin–orbit coupling, but for the values that name the coupling", "program": "dft", "known_error": "In our tests on 56 compounds of Tl, Pb or Bi, HSE06 without spin–orbit coupling missed the measured gap by 0.5 eV on average, and was usually too wide."}, "notes": ["HSE06's band edges were sought on its k-mesh, at points where the ground state's bands lie at or near their edges, and where its own levels pointed to a narrower gap. So a place that symmetry doesn't fix is usually taken from those bands, and is only rough.", "The change that spin–orbit coupling makes to the gap is from HSE06 made self-consistent with it.", "In our tests on 16 gaps under 4 eV, HSE06 with the coupling was 0.2 eV narrower than measured on average, and it can be 1 eV narrower in an ionic crystal.", "Coordinates of k are in the reciprocal axes of the conventional cell."], "caution": "The crystal's structure or ground state is in some doubt; see the notes after the results.", "values": {"band_gap_eV": 5.24, "gap_type": "indirect", "valence_top_at": "near k = (0.5, 0, 0.33)", "conduction_bottom_at": "zone-boundary point k = (0, 1, 0)", "least_direct_gap_eV": 5.31, "least_direct_gap_at": "zone-boundary point k = (0, 1, 0)", "band_gap_with_spin_orbit_eV": 4.78, "least_direct_gap_with_spin_orbit_eV": 4.84}, "structure": {"cell": {"a": 9.34, "b": 11.203, "c": 5.582, "beta": 110.41}, "sites": [["Pb", "4e", 0, 0.1441, 0.25], ["Al", "8f", 0.2458, 0.0815, 0.8565], ["Si", "4e", 0, 0.7065, 0.25], ["O", "8f", 0.0669, 0.3678, 0.013], ["O", "8f", 0.134, 0.2078, 0.7183], ["O", "8f", 0.1861, -0.0183, 0.5952]], "relaxed_in": "r²SCAN", "starting_structure": "a calculated one from the Alexandria database"}, "ground_state": {"method": "r²SCAN", "program": "dft", "energy_above_hull_meV_per_atom": 55, "band_gap_eV": 4.39, "band_gap_with_spin_orbit_eV": 3.93, "magnetic_order": "none"}, "notes_on_the_results": {"notes": ["The remaining notes are on the crystal's structure and ground state.", "The crystal's relaxation moved far from the starting structure."]}, "run_times": {"this_property": ["HSE06 single point with band energies, 2 runs (20 atoms): 11 s (12 k-points, bands at 2 k-points) and 21 s (24 k-points, bands at 4 k-points) on 16 vCPUs (Intel Xeon).", "HSE06+SOC single point with band energies (20 atoms, 12 k-points, bands at 2 k-points): 2.0 min on 16 vCPUs (Intel Xeon).", "Together these used 41 vCPU-minutes."]}}